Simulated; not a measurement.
{"formula": "C13H15NO2", "space_group": "P-1", "property": "effective masses", "method": {"name": "r²SCAN+rVV10 without spin–orbit coupling or phonons, as the bare bands' conductivity masses, averaged over each edge's carriers at 300 K", "program": "The DFT code and BoltzTraP2 26.3.1"}, "notes": ["A carrier's mass is the harmonic mean over directions.", "The distance to the next band is the least at one k-point, among the states within 0.1 eV of the edge.", "A density-of-states mass gives the effective density of states at 300 K, and can lie under the conductivity mass where a band isn't parabolic.", "Values are capped at 50 mₑ. A heavier mass is only rough, and the interpolation's noise can make it far too light.", "Coordinates of k are in the reciprocal axes of the conventional cell.", "The remaining notes are on the crystal's structure and ground state.", "In a crystal of molecules, the gap in r²SCAN+rVV10 was typically 35 to 45% narrower than by G₀W₀ in our tests."], "caution": "Some of these results are doubtful; see the notes after them.", "values": {"electron_mass_mₑ": 8.7, "electron_masses_by_direction_mₑ": {"along a": 3.1, "at 4° from c": 39, "normal to the ac plane": "over 50"}, "electron_density_of_states_mass_mₑ": 8.4, "effective_density_of_conduction_states_at_300_K_per_cm3": 6.1e+20, "conduction_bottom_at": "zone-boundary point k = (0.5, 0.5, 0.5)", "distance_to_the_next_conduction_band_eV": 0.11, "hole_mass_mₑ": 21, "hole_masses_by_direction_mₑ": {"at 21° from b": 9.8, "at 3° from [1−11]": 25, "at 19° from [10−1]": "over 50"}, "hole_density_of_states_mass_mₑ": 15, "effective_density_of_valence_states_at_300_K_per_cm3": 1.4e+21, "valence_top_at": "zone-boundary point k = (0.5, 0.5, 0)", "distance_to_the_next_valence_band_eV": 0.05}, "structure": {"cell": {"a": 6.451, "b": 8.774, "c": 9.838, "alpha": 72.44, "beta": 86.11, "gamma": 82.56}, "sites": [["C", "2i", -0.0033, 0.1431, 0.1639], ["C", "2i", 0.083, 0.7219, 0.1511], ["C", "2i", 0.053, 0.038, 0.2955], ["C", "2i", 0.0887, 0.4484, 0.328], ["C", "2i", 0.082, 0.3024, 0.9141], ["C", "2i", 0.1445, 0.5389, 0.6957], ["C", "2i", 0.1662, 0.6132, 0.2891], ["C", "2i", 0.1465, 0.1904, 0.0542], ["C", "2i", 0.1974, 0.44, 0.8448], ["C", "2i", 0.262, 0.9759, 0.3206], ["C", "2i", 0.3543, 0.1261, 0.0813], ["C", "2i", 0.4136, 0.0191, 0.2124], ["C", "2i", 0.4883, 0.1987, 0.5199], ["H", "2i", 0.0628, 0.995, 0.6189], ["H", "2i", 0.122, 0.6713, 0.3731], ["H", "2i", 0.1207, 0.3809, 0.4391], ["H", "2i", 0.1654, 0.8066, 0.8535], ["H", "2i", 0.1588, 0.8297, 0.1014], ["H", "2i", 0.1727, 0.3787, 0.2619], ["H", "2i", 0.1941, 0.6579, 0.674], ["H", "2i", 0.2344, 0.4823, 0.6211], ["H", "2i", 0.3376, 0.6012, 0.2824], ["H", "2i", 0.3798, 0.1086, 0.5341], ["H", "2i", 0.4235, 0.0287, 0.7718], ["H", "2i", 0.4397, 0.272, 0.5915], ["H", "2i", 0.4735, 0.159, -0.0019], ["H", "2i", 0.4563, 0.3992, 0.0849], ["H", "2i", 0.4886, 0.2741, 0.4096], ["O", "2i", 0.3028, 0.875, 0.4536], ["O", "2i", 0.4449, 0.5998, 0.842], ["N", "2i", 0.3406, 0.4689, 0.9159]], "relaxed_in": "r²SCAN+rVV10", "starting_structure": "a measured one from the Crystallography Open Database"}, "ground_state": {"method": "r²SCAN+rVV10", "program": "dft", "energy_above_hull_meV_per_atom": 225, "magnetic_order": "none"}, "notes_on_the_results": {"notes": ["Electrons, whose edge lies at the zone-boundary point k = (0.5, 0.5, 0.5): 3.14 mₑ along a, 39.0 at 4° from c and 580 normal to the ac plane, with a harmonic mean of 8.68. Their density-of-states mass, with all bands and valleys, is 8.42 mₑ. At the edge's own wavevector, the next band lies 0.14 eV higher. Among the states within 0.1 eV of the edge, that vertical distance falls to about 0.11 eV.", "Holes, whose edge lies at the zone-boundary point k = (0.5, 0.5, 0): 9.82 mₑ at 21° from b, 25.2 at 3° from [1−11] and 220 at 19° from [10−1], with a harmonic mean of 20.5. Their density-of-states mass, with all bands and valleys, is 14.6 mₑ. At the edge's own wavevector, the next band lies 0.24 eV lower. Among the states within 0.1 eV of the edge, that vertical distance falls to about 0.05 eV.", "HSE06 puts the valence top at zone-boundary point k = (0, 0.5, 0.5), so the holes' masses may differ from these.", "The remaining notes are on the crystal's structure and ground state.", "Its volume ends 8% smaller than in the measured structure from which it began. The calculation leaves out thermal and zero-point expansion."], "on_the_method": {"known_error": "We have no test on crystals of molecules or on bands as narrow as its electrons' and holes', whose masses depend strongly on the functional, and whose real carriers often hop as small polarons."}}, "run_times": {"this_property": ["r²SCAN+rVV10 single point with band energies, 5 runs (62 atoms, 24 k-points): from 8 s (bands at 1 k-point) to 85 s (bands at 320 k-points) on 16 vCPUs (Intel Xeon), summing to 4.5 min.", "BoltzTraP2, band interpolation and Boltzmann transport (62 atoms, 4 bands, 312 irreducible k-points): 3 s on 4 vCPUs (AMD EPYC).", "Together these used 72 vCPU-minutes."]}}